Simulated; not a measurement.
{"pair": "Ti–Zr", "atomic_numbers": [22, 40], "series": ["Short-range repulsion between Ti and another atom", "Short-range repulsion between Zr and another atom"], "about": "The energy of two neutral atoms as they're pushed together, over that of the separate atoms in the same method. It sets how an ion scatters and slows in plasma etching, sputtering and implantation. Each value is that of the lowest electronic state found with the nuclei at rest. A real collision can be too fast to stay in that state, and can eject electrons, and in a solid the neighbours change the last few eV.", "method": "All-electron calculations in PySCF, spin-unrestricted, with scalar relativity (spin-free X2C), Gaussian nuclei, density fitting and no spin–orbit coupling. The basis is Dyall's uncontracted all-electron triple-zeta one, to which we added even-tempered diffuse functions, and d and f functions in its gaps. It has no counterpoise correction. Of the functionals, r²SCAN is the main one, and only ωB97M-V has a term for dispersion.", "search": "At each distance r²SCAN searched the spins and the numbers of filled σ, π, δ and φ orbitals, in the like double-zeta basis, with real orbitals and the symmetry C2v. It moved one electron at a time, tried the neighbouring distances' configurations and orbitals, and tried opposite spins on the two atoms. The other methods ranked up to twelve of its configurations within 2 eV of its lowest, in that basis. Its own lowest few and each of theirs were then run in the triple-zeta basis, where each method gives its lowest. They all start from r²SCAN's orbitals, so they can miss a state that it puts higher or lacks, as where Hartree–Fock would part the two spins further, or slide into another of the same symmetry. No solution's stability was tested, so one may be a saddle point, and too high. For each free atom, up to eight within 2 eV were run in every method. A d-block atom was also run from every high-spin filling of its s and d orbitals, and of their hybrids. Under about 100 eV, Hartree–Fock then made a like search of its own for the pair, and gives the lower of its two results. MP2 and CCSD(T) weren't run on that search's states.", "correlated_methods": "CCSD(T) is unrestricted MP2 in the triple-zeta basis, plus the difference between CCSD(T) and MP2 in the double-zeta one, without its highest empty orbitals. For the pair it's the lowest over the configurations that are lowest in r²SCAN, ωB97M-V or MP2. A run with an amplitude over 0.6 has broken down, and isn't counted, for the pair or for an atom. CCSD(T) also needs the same Hartree–Fock determinant in both bases. So under 100 eV it isn't given where a jump in the difference between their MP2 correlation energies suggests otherwise, as at about 0.2% of points. MP2 and CCSD(T) correlate the outer 34 of the 62 electrons, and are given only at distances where a gap still lies between those and the rest. In MP2 tests of four heavy pairs that freeze shallow shells, that raised the repulsion by up to 4% at 20 to 110 eV, and by up to 16% at a few eV.", "formulas": "ZBL, Kr–C and Molière aren't calculations of this pair. They're the general screened Coulomb formulas that simulators of sputtering and implantation use, with the last two on Firsov's screening length, as in SDTrimSP's manual (Mutzke et al., report IPP 2019-02).", "numerical_checks": "A sample of 89 pairs was searched again, about twice as widely. Atoms with open d shells are the hardest to search, and there is one such atom in 39 of those pairs, and two in 14. Of the sample's 1845 distances, the second search was over 0.05 eV lower at 5 (at worst by 0.08 eV, for Mg–La at 2.2 Å, or 4% of its energy of 2.11 eV), and the first at 4 (at worst by 0.12 eV, for Br–Zr at 2 Å, or 7.1% of its energy of -1.67 eV). At 24 test geometries of 12 pairs, a much finer grid, exact integrals on the same density, and dropping fewer nearly dependent functions each moved r²SCAN's repulsion by at most 0.004 eV, and at most 0.7%.", "lab_check": "This sort of pair hasn't been checked against measurements, which we have only for pairs of noble gases. Pairs of noble gases missed our check against 26 curves of 14 pairs, which were fitted to the scattering of fast beams between 1954 and 1974, and mostly come from one review (Leonas, Sov. Phys. Usp. 15, 266 (1973)). At the middles of those curves, from 0.4 to 78 eV, r²SCAN's closest approach is off by a mean 5.4% (the mark was 5%, the signed mean is +3.7% and the worst 13%), CCSD(T)'s by 5.4% and the ZBL formula's by 9.7%. In its changes between pairs, of a mean 0.61 Å, r²SCAN is off by 21% (the mark was a third), with the right sign in 219 of the 222 over 0.1 Å.", "doubts": ["CCSD(T) puts the free Ti atom's configuration that is lowest in r²SCAN 0.9 eV over another. So the two methods' curves end in unlike atoms, and r²SCAN's last few eV are less sure, as are the formulas' errors against them.", "CCSD(T) puts the free Zr atom's configuration that is lowest in r²SCAN 0.7 eV over another. So the two methods' curves end in unlike atoms, and r²SCAN's last few eV are less sure, as are the formulas' errors against them.", "Some of these results are doubtful; see the notes after them."], "free_atoms_in_r²SCAN": {"Ti": {"spin": 4, "highest_filled_level_eV": -2.77, "spin_in_other_methods": {"PBE0": 2, "ωB97M-V": 2, "Hartree–Fock": 2, "MP2": 2, "CCSD(T)": 2}}, "Zr": {"spin": 4, "highest_filled_level_eV": -3.19, "spin_in_other_methods": {"LDA": 2, "ωB97M-V": 2, "Hartree–Fock": 2, "MP2": 2, "CCSD(T)": 2}}}, "energies_eV": [{"distance_Å": 0.25, "r²SCAN": 9227.8, "LDA": 9205.5, "PBE0": 9222.7, "ωB97M-V": 9228.3, "Hartree–Fock": 9239.0, "ZBL": 9314.4, "Kr–C": 9217.1, "Molière": 9202.1}, {"distance_Å": 0.3, "r²SCAN": 6110.9, "LDA": 6091.0, "PBE0": 6106.8, "ωB97M-V": 6111.7, "Hartree–Fock": 6121.5, "ZBL": 6049.1, "Kr–C": 6032.1, "Molière": 6229.3}, {"distance_Å": 0.35, "r²SCAN": 4169.1, "LDA": 4153.8, "PBE0": 4165.9, "ωB97M-V": 4169.9, "Hartree–Fock": 4178.0, "MP2": 4172.8, "CCSD(T)": 4174.4, "ZBL": 4099.8, "Kr–C": 4110.4, "Molière": 4413.4}, {"distance_Å": 0.4, "r²SCAN": 2870.0, "LDA": 2857.7, "PBE0": 2867.7, "ωB97M-V": 2870.8, "Hartree–Fock": 2876.8, "MP2": 2871.9, "CCSD(T)": 2873.5, "ZBL": 2873.0, "Kr–C": 2888.5, "Molière": 3229.2}, {"distance_Å": 0.45, "r²SCAN": 2051.0, "LDA": 2040.2, "PBE0": 2049.4, "ωB97M-V": 2051.7, "Hartree–Fock": 2058.1, "MP2": 2051.3, "CCSD(T)": 2053.3, "ZBL": 2068.0, "Kr–C": 2080.6, "Molière": 2418.3}, {"distance_Å": 0.5, "r²SCAN": 1510.3, "LDA": 1500.5, "PBE0": 1509.2, "ωB97M-V": 1511.1, "Hartree–Fock": 1519.3, "MP2": 1509.7, "CCSD(T)": 1512.6, "ZBL": 1521.7, "Kr–C": 1529.6, "Molière": 1842.5}, {"distance_Å": 0.6, "r²SCAN": 865.2, "LDA": 857.1, "PBE0": 864.3, "ωB97M-V": 865.8, "Hartree–Fock": 873.6, "MP2": 864.3, "CCSD(T)": 867.2, "ZBL": 867.6, "Kr–C": 868.7, "Molière": 1109.1}, {"distance_Å": 0.7, "r²SCAN": 517.4, "LDA": 511.0, "PBE0": 516.8, "ωB97M-V": 517.9, "Hartree–Fock": 525.1, "MP2": 516.5, "CCSD(T)": 519.2, "ZBL": 521.2, "Kr–C": 519.4, "Molière": 690.2}, {"distance_Å": 0.8, "r²SCAN": 308.0, "LDA": 302.4, "PBE0": 307.5, "ωB97M-V": 308.6, "Hartree–Fock": 316.2, "MP2": 306.5, "CCSD(T)": 309.4, "ZBL": 325.4, "Kr–C": 322.9, "Molière": 439.3}, {"distance_Å": 0.9, "r²SCAN": 185.4, "LDA": 180.4, "PBE0": 185.0, "ωB97M-V": 186.0, "Hartree–Fock": 193.5, "MP2": 183.7, "CCSD(T)": 186.7, "ZBL": 209.4, "Kr–C": 206.8, "Molière": 284.3}, {"distance_Å": 1.0, "r²SCAN": 115.7, "LDA": 111.3, "PBE0": 115.4, "ωB97M-V": 116.6, "Hartree–Fock": 123.4, "MP2": 114.0, "CCSD(T)": 117.1, "ZBL": 138.1, "Kr–C": 135.4, "Molière": 186.3}, {"distance_Å": 1.1, "r²SCAN": 71.66, "LDA": 67.78, "PBE0": 71.44, "ωB97M-V": 72.43, "Hartree–Fock": 79.43, "MP2": 69.97, "CCSD(T)": 72.98, "ZBL": 92.96, "Kr–C": 90.25, "Molière": 123.3}, {"distance_Å": 1.2, "r²SCAN": 43.91, "LDA": 40.14, "PBE0": 43.65, "ωB97M-V": 44.54, "Hartree–Fock": 51.6, "MP2": 41.95, "CCSD(T)": 45.08, "ZBL": 63.74, "Kr–C": 60.95, "Molière": 82.35}, {"distance_Å": 1.3, "r²SCAN": 26.16, "LDA": 22.59, "PBE0": 25.96, "ωB97M-V": 26.84, "Hartree–Fock": 33.8, "MP2": 24.02, "CCSD(T)": 27.22, "ZBL": 44.44, "Kr–C": 41.6, "Molière": 55.36}, {"distance_Å": 1.4, "r²SCAN": 14.76, "LDA": 11.37, "PBE0": 14.61, "ωB97M-V": 15.48, "Hartree–Fock": 22.26, "MP2": 12.51, "CCSD(T)": 15.69, "ZBL": 31.45, "Kr–C": 28.64, "Molière": 37.44}, {"distance_Å": 1.5, "r²SCAN": 7.535, "LDA": 4.313, "PBE0": 7.455, "ωB97M-V": 8.304, "Hartree–Fock": 14.78, "MP2": 5.334, "CCSD(T)": 8.342, "ZBL": 22.58, "Kr–C": 19.85, "Molière": 25.45}, {"distance_Å": 1.6, "r²SCAN": 3.129, "LDA": 0.06, "PBE0": 3.126, "ωB97M-V": 3.955, "Hartree–Fock": 9.938, "MP2": 0.885, "CCSD(T)": 3.876, "ZBL": 16.41, "Kr–C": 13.84, "Molière": 17.38}, {"distance_Å": 1.8, "r²SCAN": -0.867, "LDA": -3.665, "PBE0": -0.882, "ωB97M-V": 0.077, "Hartree–Fock": 5.215, "MP2": -3.38, "CCSD(T)": -0.414, "ZBL": 8.978, "Kr–C": 6.814, "Molière": 8.194}, {"distance_Å": 2.0, "r²SCAN": -1.998, "LDA": -4.598, "PBE0": -1.889, "ωB97M-V": -0.909, "Hartree–Fock": 3.14, "MP2": -4.328, "CCSD(T)": -1.304, "ZBL": 5.107, "Kr–C": 3.403, "Molière": 3.912}], "closest_approach": {"about": "The turning point of a head-on collision with that energy in the centre-of-mass frame, by interpolating each method's energies.", "values": [{"energy_eV": 1, "distance_Å": {"r²SCAN": 1.678, "LDA": 1.572, "PBE0": 1.676, "ωB97M-V": 1.722, "MP2": 1.597, "CCSD(T)": 1.699, "ZBL": 2.643, "Kr–C": 2.36, "Molière": 2.376}, "formulas'_errors_in_%_of_r²SCAN's_distance": {"ZBL": 57.5, "Kr–C": 40.7, "Molière": 41.6}, "of_the_methods_but_Hartree–Fock": {"spread_in_%_of_r²SCAN's_distance": 9.0, "against_ZBL": "all stop the atoms closer together"}}, {"energy_eV": 3, "distance_Å": {"r²SCAN": 1.604, "LDA": 1.525, "PBE0": 1.604, "ωB97M-V": 1.631, "MP2": 1.546, "CCSD(T)": 1.626, "ZBL": 2.2, "Kr–C": 2.037, "Molière": 2.073}, "formulas'_errors_in_%_of_r²SCAN's_distance": {"ZBL": 37.1, "Kr–C": 27.0, "Molière": 29.2}, "of_the_methods_but_Hartree–Fock": {"spread_in_%_of_r²SCAN's_distance": 6.6, "against_ZBL": "all stop the atoms closer together"}}, {"energy_eV": 10, "distance_Å": {"r²SCAN": 1.46, "LDA": 1.416, "PBE0": 1.459, "ωB97M-V": 1.472, "Hartree–Fock": 1.598, "MP2": 1.43, "CCSD(T)": 1.473, "ZBL": 1.763, "Kr–C": 1.691, "Molière": 1.747}, "formulas'_errors_in_%_of_r²SCAN's_distance": {"ZBL": 20.8, "Kr–C": 15.8, "Molière": 19.6}, "of_the_methods_but_Hartree–Fock": {"spread_in_%_of_r²SCAN's_distance": 3.9, "against_ZBL": "all stop the atoms closer together"}}, {"energy_eV": 30, "distance_Å": {"r²SCAN": 1.274, "LDA": 1.252, "PBE0": 1.273, "ωB97M-V": 1.279, "Hartree–Fock": 1.328, "MP2": 1.261, "CCSD(T)": 1.281, "ZBL": 1.414, "Kr–C": 1.387, "Molière": 1.457}, "formulas'_errors_in_%_of_r²SCAN's_distance": {"ZBL": 11.0, "Kr–C": 8.9, "Molière": 14.4}, "of_the_methods_but_Hartree–Fock": {"spread_in_%_of_r²SCAN's_distance": 2.3, "against_ZBL": "all stop the atoms closer together"}}, {"energy_eV": 100, "distance_Å": {"r²SCAN": 1.031, "LDA": 1.022, "PBE0": 1.03, "ωB97M-V": 1.033, "Hartree–Fock": 1.047, "MP2": 1.027, "CCSD(T)": 1.034, "ZBL": 1.081, "Kr–C": 1.074, "Molière": 1.152}, "formulas'_errors_in_%_of_r²SCAN's_distance": {"ZBL": 4.9, "Kr–C": 4.2, "Molière": 11.8}, "of_the_methods_but_Hartree–Fock": {"spread_in_%_of_r²SCAN's_distance": 1.1, "against_ZBL": "all stop the atoms closer together"}}, {"energy_eV": 300, "distance_Å": {"r²SCAN": 0.805, "LDA": 0.802, "PBE0": 0.805, "ωB97M-V": 0.806, "Hartree–Fock": 0.811, "MP2": 0.804, "CCSD(T)": 0.806, "ZBL": 0.818, "Kr–C": 0.816, "Molière": 0.887}, "formulas'_errors_in_%_of_r²SCAN's_distance": {"ZBL": 1.6, "Kr–C": 1.4, "Molière": 10.2}, "of_the_methods_but_Hartree–Fock": {"spread_in_%_of_r²SCAN's_distance": 0.6, "against_ZBL": "all stop the atoms closer together"}}, {"energy_eV": 1000, "distance_Å": {"r²SCAN": 0.573, "LDA": 0.571, "PBE0": 0.573, "ωB97M-V": 0.573, "Hartree–Fock": 0.575, "MP2": 0.573, "CCSD(T)": 0.573, "ZBL": 0.574, "Kr–C": 0.574, "Molière": 0.621}, "formulas'_errors_in_%_of_r²SCAN's_distance": {"ZBL": 0.1, "Kr–C": 0.2, "Molière": 8.4}, "of_the_methods_but_Hartree–Fock": {"spread_in_%_of_r²SCAN's_distance": 0.3, "against_ZBL": "all stop the atoms closer together"}}, {"energy_eV": 3000, "distance_Å": {"r²SCAN": 0.3938, "LDA": 0.3932, "PBE0": 0.3937, "ωB97M-V": 0.3938, "Hartree–Fock": 0.3941, "MP2": 0.3939, "CCSD(T)": 0.3939, "ZBL": 0.3937, "Kr–C": 0.3944, "Molière": 0.4124}, "formulas'_errors_in_%_of_r²SCAN's_distance": {"ZBL": 0.0, "Kr–C": 0.2, "Molière": 4.7}, "of_the_methods_but_Hartree–Fock": {"spread_in_%_of_r²SCAN's_distance": 0.2, "against_ZBL": "they disagree on the sign"}}]}, "momentum_transfer_cross_section": {"about": "The classical scattering integral of 1 − cos θ over the impact area, at that energy in the centre-of-mass frame, by our own quadrature. A calculated curve counts only where it's positive, so the pair's attraction is left out. The nuclear stopping is the energy that the moving atom loses to one at rest, integrated over the impact area, and so is that area times half its loss in a head-on collision. It's for the elements' mean masses, and leaves out electronic stopping.", "values": [{"energy_eV": 100, "area_Å²": {"r²SCAN": 3.86, "LDA": 3.79, "PBE0": 3.86, "ωB97M-V": 3.87, "MP2": 3.83, "CCSD(T)": 3.89, "ZBL": 4.33, "Kr–C": 4.26, "Molière": 4.82}, "formulas'_errors_in_%_of_r²SCAN's_area": {"ZBL": 12.1, "Kr–C": 10.2, "Molière": 24.9}, "nuclear_stopping": {"Ti on Zr": {"energy_in_the_laboratory_eV": 152, "eV_Å²": {"r²SCAN": 266.0, "ZBL": 298.0}}, "Zr on Ti": {"energy_in_the_laboratory_eV": 291, "eV_Å²": {"r²SCAN": 506.0, "ZBL": 568.0}}}}, {"energy_eV": 300, "area_Å²": {"r²SCAN": 2.43, "LDA": 2.41, "PBE0": 2.43, "ωB97M-V": 2.43, "MP2": 2.43, "CCSD(T)": 2.44, "ZBL": 2.55, "Kr–C": 2.54, "Molière": 2.97}, "formulas'_errors_in_%_of_r²SCAN's_area": {"ZBL": 5.0, "Kr–C": 4.5, "Molière": 22.4}, "nuclear_stopping": {"Ti on Zr": {"energy_in_the_laboratory_eV": 457, "eV_Å²": {"r²SCAN": 502.0, "ZBL": 527.0}}, "Zr on Ti": {"energy_in_the_laboratory_eV": 872, "eV_Å²": {"r²SCAN": 956.0, "ZBL": 1000.0}}}}, {"energy_eV": 1000, "area_Å²": {"r²SCAN": 1.31, "LDA": 1.3, "PBE0": 1.31, "ωB97M-V": 1.31, "MP2": 1.31, "CCSD(T)": 1.31, "ZBL": 1.31, "Kr–C": 1.31, "Molière": 1.55}, "formulas'_errors_in_%_of_r²SCAN's_area": {"ZBL": -0.1, "Kr–C": 0.0, "Molière": 18.4}, "nuclear_stopping": {"Ti on Zr": {"energy_in_the_laboratory_eV": 1525, "eV_Å²": {"r²SCAN": 901.0, "ZBL": 901.0}}, "Zr on Ti": {"energy_in_the_laboratory_eV": 2906, "eV_Å²": {"r²SCAN": 1720.0, "ZBL": 1720.0}}}}, {"energy_eV": 3000, "area_Å²": {"r²SCAN": 0.647, "LDA": 0.644, "PBE0": 0.646, "ωB97M-V": 0.647, "MP2": 0.647, "CCSD(T)": 0.647, "ZBL": 0.646, "Kr–C": 0.649, "Molière": 0.738}, "formulas'_errors_in_%_of_r²SCAN's_area": {"ZBL": -0.1, "Kr–C": 0.4, "Molière": 14.2}, "nuclear_stopping": {"Ti on Zr": {"energy_in_the_laboratory_eV": 4574, "eV_Å²": {"r²SCAN": 1340.0, "ZBL": 1330.0}}, "Zr on Ti": {"energy_in_the_laboratory_eV": 8717, "eV_Å²": {"r²SCAN": 2540.0, "ZBL": 2540.0}}}}]}, "electronic_states": {"about": "In r²SCAN. The screening is the energy as a share of the bare nuclei's repulsion. The spin is the excess of electrons with one spin over those with the other, or 2S. Where S² is well over S(S + 1), the determinant mixes several spin states, and its spin needn't be the true ground state's. Other methods' spins are given where their lowest configuration's differs. A dipole is positive if the second atom's end is. The next configuration's energy is over the lowest's, and is given only where one that was run lies within 1 eV. It has to differ in its numbers of σ, π, δ or φ electrons, or of doubly filled orbitals.", "values": [{"distance_Å": 0.25, "screening": 0.182, "electrons": "25 σ, 25 π, 12 δ", "spin": 2, "S²": 2.01, "highest_filled_level_eV": -4.26, "dipole_D": 1.87, "next_configuration_eV": 0.53, "starts_tried": 20}, {"distance_Å": 0.3, "screening": 0.145, "electrons": "25 σ, 25 π, 12 δ", "spin": 2, "S²": 2.01, "highest_filled_level_eV": -4.69, "dipole_D": 1.2, "spin_in_other_methods": {"LDA": 0, "ωB97M-V": 0, "Hartree–Fock": 4}, "next_configuration_eV": 0.02, "starts_tried": 19}, {"distance_Å": 0.35, "screening": 0.115, "electrons": "27 σ, 26 π, 9 δ", "spin": 4, "S²": 6.01, "highest_filled_level_eV": -4.99, "dipole_D": 0.93, "next_configuration_eV": 0.36, "starts_tried": 24}, {"distance_Å": 0.4, "screening": 0.0906, "electrons": "27 σ, 26 π, 9 δ", "spin": 4, "S²": 6.01, "highest_filled_level_eV": -4.66, "dipole_D": -0.11, "starts_tried": 18}, {"distance_Å": 0.45, "screening": 0.0728, "electrons": "27 σ, 27 π, 8 δ", "spin": 2, "S²": 2.01, "highest_filled_level_eV": -4.83, "dipole_D": -0.92, "spin_in_other_methods": {"LDA": 0, "MP2": 0}, "next_configuration_eV": 0.36, "starts_tried": 19}, {"distance_Å": 0.5, "screening": 0.0596, "electrons": "26 σ, 28 π, 8 δ", "spin": 0, "S²": 0.0, "highest_filled_level_eV": -4.83, "dipole_D": 1.65, "starts_tried": 9}, {"distance_Å": 0.6, "screening": 0.041, "electrons": "26 σ, 28 π, 8 δ", "spin": 0, "S²": 0.0, "highest_filled_level_eV": -4.84, "dipole_D": 2.74, "starts_tried": 7}, {"distance_Å": 0.7, "screening": 0.0286, "electrons": "26 σ, 28 π, 8 δ", "spin": 0, "S²": 0.0, "highest_filled_level_eV": -4.44, "dipole_D": 2.6, "starts_tried": 6}, {"distance_Å": 0.8, "screening": 0.0194, "electrons": "26 σ, 28 π, 8 δ", "spin": 0, "S²": 0.0, "highest_filled_level_eV": -5.74, "dipole_D": 1.69, "starts_tried": 6}, {"distance_Å": 0.9, "screening": 0.0132, "electrons": "26 σ, 28 π, 8 δ", "spin": 0, "S²": 0.0, "highest_filled_level_eV": -5.37, "dipole_D": 1.01, "starts_tried": 14}, {"distance_Å": 1.0, "screening": 0.00913, "electrons": "28 σ, 26 π, 8 δ", "spin": 2, "S²": 2.0, "highest_filled_level_eV": -4.44, "dipole_D": 0.28, "next_configuration_eV": 0.16, "starts_tried": 20}, {"distance_Å": 1.1, "screening": 0.00622, "electrons": "28 σ, 27 π, 7 δ", "spin": 2, "S²": 2.0, "highest_filled_level_eV": -3.9, "dipole_D": 0.45, "next_configuration_eV": 0.21, "starts_tried": 21}, {"distance_Å": 1.2, "screening": 0.00416, "electrons": "28 σ, 28 π, 6 δ", "spin": 0, "S²": 1.0, "highest_filled_level_eV": -3.97, "dipole_D": 0.14, "spin_in_other_methods": {"LDA": 2, "PBE0": 2, "ωB97M-V": 2, "Hartree–Fock": 2, "MP2": 2, "CCSD(T)": 2}, "next_configuration_eV": 0.4, "starts_tried": 37}, {"distance_Å": 1.3, "screening": 0.00268, "electrons": "28 σ, 28 π, 6 δ", "spin": 0, "S²": 1.0, "highest_filled_level_eV": -3.62, "dipole_D": -0.16, "spin_in_other_methods": {"LDA": 2, "PBE0": 2, "ωB97M-V": 2, "Hartree–Fock": 2, "MP2": 2, "CCSD(T)": 2}, "next_configuration_eV": 0.54, "starts_tried": 35}, {"distance_Å": 1.4, "screening": 0.00163, "electrons": "28 σ, 28 π, 6 δ", "spin": 0, "S²": 1.0, "highest_filled_level_eV": -3.11, "dipole_D": -0.34, "spin_in_other_methods": {"LDA": 2, "PBE0": 2, "ωB97M-V": 2, "Hartree–Fock": 2, "MP2": 2, "CCSD(T)": 2}, "next_configuration_eV": 0.5, "starts_tried": 34}, {"distance_Å": 1.5, "screening": 0.000892, "electrons": "28 σ, 28 π, 6 δ", "spin": 0, "S²": 1.0, "highest_filled_level_eV": -2.75, "dipole_D": -0.39, "spin_in_other_methods": {"LDA": 2, "PBE0": 2, "ωB97M-V": 2, "Hartree–Fock": 2, "CCSD(T)": 2}, "next_configuration_eV": 0.48, "starts_tried": 37}, {"distance_Å": 1.6, "screening": 0.000395, "electrons": "28 σ, 28 π, 6 δ", "spin": 0, "S²": 1.01, "highest_filled_level_eV": -2.57, "dipole_D": -0.33, "spin_in_other_methods": {"LDA": 2, "PBE0": 2, "ωB97M-V": 2, "Hartree–Fock": 2, "CCSD(T)": 2}, "next_configuration_eV": 0.46, "starts_tried": 41}, {"distance_Å": 1.8, "screening": -0.000123, "electrons": "29 σ, 28 π, 5 δ", "spin": 2, "S²": 2.01, "highest_filled_level_eV": -3.38, "dipole_D": 0.03, "next_configuration_eV": 0.23, "starts_tried": 39}, {"distance_Å": 2.0, "screening": -0.000315, "electrons": "29 σ, 28 π, 5 δ", "spin": 2, "S²": 2.01, "highest_filled_level_eV": -3.33, "dipole_D": 0.07, "next_configuration_eV": 0.35, "starts_tried": 39}]}, "convergence_with_the_basis": [{"distance_Å": 0.4, "r²SCAN_eV": {"double_zeta": 2892.8, "triple_zeta": 2870.0, "quadruple_zeta": 2867.5}, "triple_over_quadruple_in_%": 0.1}, {"distance_Å": 0.8, "r²SCAN_eV": {"double_zeta": 311.9, "triple_zeta": 308.0, "quadruple_zeta": 307.0}, "triple_over_quadruple_in_%": 0.3}, {"distance_Å": 1.3, "r²SCAN_eV": {"double_zeta": 26.44, "triple_zeta": 26.16, "quadruple_zeta": 26.04}, "triple_over_quadruple_in_%": 0.4}, {"distance_Å": 1.6, "r²SCAN_eV": {"double_zeta": 3.19, "triple_zeta": 3.129, "quadruple_zeta": 3.108}, "triple_over_quadruple_in_%": 0.7}], "against_VASP": {"about": "How close VASP's PAW files can come. These are other runs than those above: r²SCAN without spin and with Fermi smearing of 0.3 eV, for the pair and its atoms, so that both codes treat spin and occupations alike. The values are free energies. VASP had its PBE-made files, a cubic box of 11 Å and the stated cutoff. Its error is against PySCF with all electrons, and includes those of its frozen cores, its overlapping spheres, its cutoff and its box, and that of PySCF's basis. The box's reached 3.5% in tests with Cs, at 3 eV. VASP's error is given as a percentage only where the all-electron repulsion is over 3 eV. A null is a run that didn't converge or finish, as VASP's may not where its spheres overlap far.", "values": [{"distance_Å": 0.9, "all_electrons_eV": 183.7, "VASP_eV": {"Ti and Zr_sv at 400 eV": 126.8, "Ti_pv and Zr_sv at 400 eV": 144.3, "Ti_sv_GW and Zr_sv_GW at 900 eV": 192.8}, "error_in_%": {"Ti and Zr_sv at 400 eV": -31.0, "Ti_pv and Zr_sv at 400 eV": -21.5, "Ti_sv_GW and Zr_sv_GW at 900 eV": 4.9}}, {"distance_Å": 1.0, "all_electrons_eV": 113.9, "VASP_eV": {"Ti and Zr_sv at 400 eV": 87.35, "Ti_pv and Zr_sv at 400 eV": 93.87, "Ti_sv_GW and Zr_sv_GW at 900 eV": 118.2}, "error_in_%": {"Ti and Zr_sv at 400 eV": -23.3, "Ti_pv and Zr_sv at 400 eV": -17.6, "Ti_sv_GW and Zr_sv_GW at 900 eV": 3.8}}, {"distance_Å": 1.1, "all_electrons_eV": 69.8, "VASP_eV": {"Ti and Zr_sv at 400 eV": 62.99, "Ti_pv and Zr_sv at 400 eV": 63.99, "Ti_sv_GW and Zr_sv_GW at 900 eV": 71.73}, "error_in_%": {"Ti and Zr_sv at 400 eV": -9.8, "Ti_pv and Zr_sv at 400 eV": -8.3, "Ti_sv_GW and Zr_sv_GW at 900 eV": 2.8}}, {"distance_Å": 1.2, "all_electrons_eV": 42.22, "VASP_eV": {"Ti and Zr_sv at 400 eV": 46.41, "Ti_pv and Zr_sv at 400 eV": 42.31, "Ti_sv_GW and Zr_sv_GW at 900 eV": 42.94}, "error_in_%": {"Ti and Zr_sv at 400 eV": 9.9, "Ti_pv and Zr_sv at 400 eV": 0.2, "Ti_sv_GW and Zr_sv_GW at 900 eV": 1.7}}, {"distance_Å": 1.3, "all_electrons_eV": 24.54, "VASP_eV": {"Ti and Zr_sv at 400 eV": 32.35, "Ti_pv and Zr_sv at 400 eV": 26.12, "Ti_sv_GW and Zr_sv_GW at 900 eV": 24.77}, "error_in_%": {"Ti and Zr_sv at 400 eV": 31.8, "Ti_pv and Zr_sv at 400 eV": 6.4, "Ti_sv_GW and Zr_sv_GW at 900 eV": 0.9}}, {"distance_Å": 1.4, "all_electrons_eV": 13.12, "VASP_eV": {"Ti and Zr_sv at 400 eV": 20.2, "Ti_pv and Zr_sv at 400 eV": 14.77, "Ti_sv_GW and Zr_sv_GW at 900 eV": 13.13}, "error_in_%": {"Ti and Zr_sv at 400 eV": 53.9, "Ti_pv and Zr_sv at 400 eV": 12.5, "Ti_sv_GW and Zr_sv_GW at 900 eV": 0.1}}, {"distance_Å": 1.5, "all_electrons_eV": 5.822, "VASP_eV": {"Ti and Zr_sv at 400 eV": 10.87, "Ti_pv and Zr_sv at 400 eV": 7.221, "Ti_sv_GW and Zr_sv_GW at 900 eV": 5.757}, "error_in_%": {"Ti and Zr_sv at 400 eV": 86.6, "Ti_pv and Zr_sv at 400 eV": 24.0, "Ti_sv_GW and Zr_sv_GW at 900 eV": -1.1}}, {"distance_Å": 1.6, "all_electrons_eV": 1.292, "VASP_eV": {"Ti and Zr_sv at 400 eV": 4.495, "Ti_pv and Zr_sv at 400 eV": 2.4, "Ti_sv_GW and Zr_sv_GW at 900 eV": 1.226}}, {"distance_Å": 1.8, "all_electrons_eV": -2.838, "VASP_eV": {"Ti and Zr_sv at 400 eV": -1.782, "Ti_pv and Zr_sv at 400 eV": -2.299, "Ti_sv_GW and Zr_sv_GW at 900 eV": -2.875}}, {"distance_Å": 2.0, "all_electrons_eV": -3.873, "VASP_eV": {"Ti and Zr_sv at 400 eV": -3.638, "Ti_pv and Zr_sv at 400 eV": -3.684, "Ti_sv_GW and Zr_sv_GW at 900 eV": -3.893}}, {"distance_Å": 2.2, "all_electrons_eV": -3.879, "VASP_eV": {"Ti and Zr_sv at 400 eV": -3.883, "Ti_pv and Zr_sv at 400 eV": -3.806, "Ti_sv_GW and Zr_sv_GW at 900 eV": -3.888}}]}, "notes_on_the_results": {"doubts": ["At 1.6, 2 Å a coupled-cluster amplitude is over 0.25, so one determinant describes the pair poorly, and MP2 and CCSD(T) are less sure there.", "At 1.3, 1.4, 1.5, 1.6, 1.8, 2 Å MP2 is over 1.5 eV and over 10% from CCSD(T), so its second order isn't enough there."]}, "run_times": ["a free atom's levels in PySCF, in r²SCAN and then Hartree–Fock, to choose its frozen core, 2 runs (1 atoms): 5 to 7 s each on 16 vCPUs (AMD EPYC).", "all-electron runs of a free atom in PySCF: a search of its configurations in r²SCAN, and then LDA, PBE0, ωB97M-V, Hartree–Fock, MP2 and CCSD(T), 2 runs (1 atoms): 135 to 186 s each on 16 vCPUs (AMD EPYC, Intel Xeon).", "all-electron runs of the pair at each distance in PySCF: a search of its configurations in r²SCAN, and then LDA, PBE0, ωB97M-V, Hartree–Fock, MP2 and CCSD(T) (2 atoms): 23,871 s on 32 vCPUs (Intel Xeon).", "a search of the pair's configurations, in all-electron Hartree–Fock in PySCF (2 atoms): 2,956 s on 16 vCPUs (AMD EPYC).", "all-electron runs of a free atom in PySCF, from each high-spin filling of its s and d orbitals: r²SCAN, LDA, PBE0, ωB97M-V, Hartree–Fock, MP2 and CCSD(T), 2 runs (1 atoms): 83 to 259 s each on 16 vCPUs (AMD EPYC, Intel Xeon).", "all-electron r²SCAN single points without spin in PySCF, of the pair and its atoms (2 atoms): 183 s on 16 vCPUs (AMD EPYC)."]}